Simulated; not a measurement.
{"formula": "Pt5In", "space_group": "Cmmm", "property": "Bader charges", "method": {"name": "r²SCAN, with Bader's analysis of the density", "program": "our DFT code", "known_error": "In our tests on over 100 crystals, our DFT code's and VASP's mean charges of an element differed by 0.01 e in the median, and by about 0.3 e at most, in perchlorates, where our DFT code's match a calculation with all the electrons."}, "notes": ["Sites are numbered by element in the order of the structure's list, and are given only where an element's atoms differ by 0.05 e or more.", "A Bader charge is not an oxidation state: in a salt it's usually smaller, and in an alloy it also counts how the atoms share the space.", "Our own script averages the atoms' charges, and gives any maximum of the density on a bond between two like atoms of a non-metal or metalloid to those atoms.", "Electrons between the atoms, as in an electride, count as an atom's unless the density has a maximum there.", "The values leave out spin–orbit coupling."], "structure": {"cell": {"a": 4.024, "b": 11.963, "c": 3.959}, "sites": [["Pt", "2a", 0, 0, 0], ["Pt", "4i", 0, 0.3299, 0], ["Pt", "4j", 0, 0.1645, 0.5], ["In", "2c", 0.5, 0, 0.5]], "relaxed_in": "r²SCAN", "starting_structure": "a calculated one from the Alexandria database"}, "values": {"mean_charges_e": {"Pt": -0.23, "In": 1.17}, "charges_of_unlike_sites_e": {"Pt1": -0.35, "Pt2": -0.21, "Pt3": -0.2}, "mean_basin_volumes_Å3": {"Pt": 16.6, "In": 12.5}}, "ground_state": {"method": "r²SCAN", "program": "our DFT code", "energy_above_hull_meV_per_atom": 4, "magnetic_order": "none"}, "run_times": {"this_property": ["Our DFT code, r²SCAN single point with Bader charges (6 atoms, 972 k-points): 23 s on 4 vCPUs (AMD EPYC)."]}}